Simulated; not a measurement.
{"formula": "CuRhSiS4", "space_group": "Imma", "property": "band gap under pressure", "method": {"name": "r²SCAN, from cells of slightly less and more volume with the shape and atoms relaxed, at 0 K", "program": "dft", "known_error": "In our tests of r²SCAN on nine mostly stiff crystals without moments, the gap's dE/d ln V was on average 1.0 eV from the measured one and its dE/dP 7 meV per GPa, though a soft crystal's error per GPa can be many times that."}, "notes": ["The remaining notes are on the crystal's structure and ground state.", "r²SCAN puts Cu's and Ag's filled d levels too high, so such a compound's gap is typically 0.6 to 1.1 eV too narrow, and can close."], "caution": "Some of these results are doubtful; see the notes after them.", "structure": {"cell": {"a": 6.84, "b": 6.992, "c": 9.653}, "sites": [["Cu", "4e", 0, 0.25, 0.6198], ["Rh", "4a", 0, 0, 0], ["Si", "4c", 0.25, 0.25, 0.25], ["S", "8h", 0, 0.0198, 0.2444], ["S", "8i", 0.2308, 0.25, 0.0146]], "relaxed_in": "r²SCAN", "starting_structure": "a guess, made by putting other elements into another crystal's structure, and relaxing or resizing it with learned potentials"}, "values": {"gap_slope_with_pressure_meV_per_GPa": 8.8, "gap_slope_with_log_volume_eV": -1.01, "least_direct_gap_slope_with_log_volume_eV": -0.17, "hydrostatic_bulk_modulus_GPa": 115}, "ground_state": {"method": "r²SCAN", "program": "dft", "energy_above_hull_meV_per_atom": 0, "band_gap_eV": 1.08, "magnetic_order": "none"}, "notes_on_the_results": {"notes": ["With 2% less and more volume (steps of 0.02 in ln V), and the shape and atoms relaxed, the pressure changes by +2.42 and −2.19 GPa, which is a bulk modulus of 115 GPa. Each 1% of volume changes a by 0.34%, b by 0.33% and c by 0.33%.", "The r²SCAN gap changes by +20 meV when squeezed and by −21 meV when stretched, so dE/d ln V is −1.01 eV and dE/dP is 8.8 meV per GPa.", "The least direct gap changes by +3 meV when squeezed and by −4 meV when stretched, so its dE/d ln V is −0.17 eV and its dE/dP is 1.4 meV per GPa.", "A slope of under 1 eV in the volume is within the method's error, so even its sign is unsure."]}, "run_times": {"this_property": ["r²SCAN relaxation in a fixed cell, 6 runs (14 atoms, 192 k-points): from 8 s (1 step) to 20 s (4 steps) on 16 vCPUs (AMD EPYC), summing to 79 s.", "r²SCAN single point with band energies, 3 runs (14 atoms, 48 k-points): from 7 s (bands at 38 k-points) to 13 s (bands at 47 k-points) on 4 vCPUs (AMD EPYC), summing to 28 s.", "Together these used 23 vCPU-minutes."]}}